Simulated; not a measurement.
{"formula": "LiSc2PaSe6", "space_group": "R3", "property": "electric field gradients and quadrupole couplings", "method": {"name": "r²SCAN+rVV10", "program": "dft", "known_error": "In our tests on 74 crystals, 83 quadrupole couplings of various elements lay typically 10% from the measured ones, and within 25% four times in five, though small ones can be far off."}, "notes": ["The gradients are for atoms at rest. Vzz is the tensor's principal value of largest size. A coupling is the size of eQVzz/h, for the isotope's tabulated quadrupole moment Q (Stone, IAEA, INDC(NDS)-0833, 2021). A site's number counts its element's sites in the structure's order. The gradients are calculated with harder PAW data than usual, which can change the gradients at elements other than Pa by about a tenth.", "Spin–orbit coupling is left out, which can move the gradients at and beside Pa. In our tests it moved some heavy elements' by next to nothing, and Bi's in Bi₂Se₃ by over half.", "The remaining notes are on the crystal's structure and ground state.", "Few compounds of Pa have been made, so a missing competing phase is likelier than usual.", "The gap in r²SCAN+rVV10 is typically 20 to 30% too narrow, by our tests.", "With spin–orbit coupling a gap in r²SCAN+rVV10 is usually too narrow, so it needn't be nearer the real one than the gap without."], "values": {"sites": {"Li": {"Vzz_1e21_V_per_m2": 0.014, "asymmetry": 0.0, "isotope": "7Li", "quadrupole_coupling_size_MHz": 0.014, "highest_NQR_line_MHz": 0.007}, "Sc1": {"Vzz_1e21_V_per_m2": -0.45, "asymmetry": 0.0, "isotope": "45Sc", "quadrupole_coupling_size_MHz": 2.39, "highest_NQR_line_MHz": 0.513}, "Sc2": {"Vzz_1e21_V_per_m2": -0.27, "asymmetry": 0.0, "isotope": "45Sc", "quadrupole_coupling_size_MHz": 1.45, "highest_NQR_line_MHz": 0.31}, "Pa": {"Vzz_1e21_V_per_m2": -0.99, "asymmetry": 0.0, "Vzz_axis": "along c"}, "Se1": {"Vzz_1e21_V_per_m2": 5.12, "asymmetry": 0.37}, "Se2": {"Vzz_1e21_V_per_m2": 6.04, "asymmetry": 0.33}}}, "structure": {"cell": {"a": 6.834, "c": 18.638}, "sites": [["Li", "3a", 0, 0, 0], ["Sc", "3a", 0, 0, 0.1948], ["Sc", "3a", 0, 0, 0.7], ["Pa", "3a", 0, 0, 0.5094], ["Se", "9b", 0.0263, 0.3525, 0.7695], ["Se", "9b", 0.032, 0.6851, 0.2717]], "relaxed_in": "r²SCAN+rVV10", "starting_structure": "a calculated one from the Alexandria database"}, "ground_state": {"method": "r²SCAN+rVV10", "program": "dft", "energy_above_hull_meV_per_atom": 67, "magnetic_order": "none"}, "run_times": {"this_property": ["r²SCAN+rVV10 single point with electric field gradients (10 atoms, 196 k-points, 800 eV cutoff): 4.4 min on 4 vCPUs (Intel Xeon)."]}}